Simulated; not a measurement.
{"series": "Ions by the loss of O from NbOFₙ, in the gas", "what_changes": "the number of F ligands, n", "about": "These values are gathered from the members' own records, and the series may have further members that aren't given here. A pair of members is compared in the methods that have both. The methods disagree on it if two put it in opposite orders, each by more than any stated margin, and it's otherwise too close to tell if one is within that margin. Signs are counted likewise. A percentage is null where the mean size is within the margin. Agreement between methods doesn't show that they're right.", "quantities": [{"quantity": "the threshold at 0 K of dissociative attachment, with the electron on what is lost, in eV", "methods_and_checks": ["A threshold is the least energy that an electron has to bring for the parts at rest, with no barrier or resonance calculated, and a negative one means that the step gives out energy. Single points in PySCF, in a triple-zeta basis with diffuse functions (quadruple zeta for CCSD(T)), on ωB97X-D3(BJ) structures, with a shared spin–orbit shift and, unless the value is vertical, zero-point energy. A member may never have been made. Each ion has the lowest form that any start reached. Other isomers weren't searched for, and may lie lower. Thresholds of attachment aren't checked against measurements."], "members": [{"member": "e⁻ + NbO → Nb + O⁻", "note": "ωB97M-V is 0.45 eV from CCSD(T) for this value, so the main value is unsure.", "ωB97M-V": 5.91, "PBE0-D3(BJ)": 5.96, "r²SCAN-D4": 6.04, "B2GP-PLYP-D3(BJ)": 6.42, "CCSD(T)": 6.36}, {"member": "e⁻ + NbOF → NbF + O⁻", "ωB97M-V": 5.88, "PBE0-D3(BJ)": 5.89, "r²SCAN-D4": 6.05, "B2GP-PLYP-D3(BJ)": 6.32, "CCSD(T)": 6.23}, {"member": "e⁻ + NbOF2 → NbF2 + O⁻", "ωB97M-V": 5.66, "PBE0-D3(BJ)": 5.66, "r²SCAN-D4": 5.87, "B2GP-PLYP-D3(BJ)": 6.01, "CCSD(T)": 5.94}, {"member": "e⁻ + NbOF3 → NbF3 + O⁻", "note": "ωB97M-V is 0.38 eV from CCSD(T) for this value, so the main value is unsure. The singlet of NbF3 lies too close to its triplet to be sure of its spin.", "ωB97M-V": 6.12, "PBE0-D3(BJ)": 6.19, "r²SCAN-D4": 6.43, "B2GP-PLYP-D3(BJ)": 6.55, "CCSD(T)": 6.49}], "agreement": {"margin": 0.05, "all methods": {"on_each_member's_sign": {"agree": 4, "disagree": 0}, "on_each_pair's_order": {"agree": 5, "disagree": 0, "too_close_to_tell": 1}}, "PBE0-D3(BJ) against ωB97M-V": {"on_each_member's_sign": {"agree": 4, "disagree": 0}, "on_each_pair's_order": {"agree": 5, "disagree": 0, "too_close_to_tell": 1}, "mean_difference": 0.0325, "mean_absolute_difference_as_percent_of_the_mean_size": 0.6, "mean_absolute_difference_in_changes_between_members_as_percent_of_their_mean_size": 17.7}, "r²SCAN-D4 against ωB97M-V": {"on_each_member's_sign": {"agree": 4, "disagree": 0}, "on_each_pair's_order": {"agree": 5, "disagree": 0, "too_close_to_tell": 1}, "mean_difference": 0.205, "mean_absolute_difference_as_percent_of_the_mean_size": 3.5, "mean_absolute_difference_in_changes_between_members_as_percent_of_their_mean_size": 41.1}, "B2GP-PLYP-D3(BJ) against ωB97M-V": {"on_each_member's_sign": {"agree": 4, "disagree": 0}, "on_each_pair's_order": {"agree": 5, "disagree": 0, "too_close_to_tell": 1}, "mean_difference": 0.432, "mean_absolute_difference_as_percent_of_the_mean_size": 7.3, "mean_absolute_difference_in_changes_between_members_as_percent_of_their_mean_size": 34.8}, "CCSD(T) against ωB97M-V": {"on_each_member's_sign": {"agree": 4, "disagree": 0}, "on_each_pair's_order": {"agree": 5, "disagree": 0, "too_close_to_tell": 1}, "mean_difference": 0.363, "mean_absolute_difference_as_percent_of_the_mean_size": 6.2, "mean_absolute_difference_in_changes_between_members_as_percent_of_their_mean_size": 37.6}}}, {"quantity": "the threshold at 0 K of dissociative ionisation, in eV", "methods_and_checks": ["A threshold is the least energy that an electron has to bring for the parts at rest, with no barrier or resonance calculated, and a negative one means that the step gives out energy. Single points in PySCF, in a triple-zeta basis with diffuse functions (quadruple zeta for CCSD(T)), on ωB97X-D3(BJ) structures, with a shared spin–orbit shift and, unless the value is vertical, zero-point energy. A member may never have been made. Each ion has the lowest form that any start reached. Other isomers weren't searched for, and may lie lower. The check that follows covers only the members that are marked as within it. On 16 measured thresholds of dissociative ionisation (of halomethanes, three hydrides and three carbonyls), ωB97M-V is off by a mean of 0.25 eV (2.1%), which passes the limit of 3% that was set beforehand, as do its trends."], "members": [{"member": "e⁻ + NbO → Nb⁺ + O + 2 e⁻", "note": "ωB97M-V is 0.55 eV from CCSD(T) for this value, so the main value is unsure. CCSD(T) is unsure, since its triples move it by 0.77 eV for this value. Its own record has more doubts.", "ωB97M-V": 13.96, "PBE0-D3(BJ)": 14.2, "r²SCAN-D4": 14.6, "B2GP-PLYP-D3(BJ)": 14.46, "CCSD(T)": 14.51}, {"member": "e⁻ + NbOF → NbF⁺ + O + 2 e⁻", "note": "ωB97M-V is 0.45 eV from CCSD(T) for this value, so the main value is unsure. CCSD(T) is unsure, since its triples move it by 0.68 eV for this value. Its own record has more doubts.", "ωB97M-V": 14.56, "PBE0-D3(BJ)": 14.64, "r²SCAN-D4": 14.95, "B2GP-PLYP-D3(BJ)": 14.98, "CCSD(T)": 15.01}, {"member": "e⁻ + NbOF2 → NbF2⁺ + O + 2 e⁻", "note": "ωB97M-V is 0.44 eV from CCSD(T) for this value, so the main value is unsure.", "ωB97M-V": 15.06, "PBE0-D3(BJ)": 15.14, "r²SCAN-D4": 15.65, "B2GP-PLYP-D3(BJ)": 15.47, "CCSD(T)": 15.49}, {"member": "e⁻ + NbOF3 → NbF3⁺ + O + 2 e⁻", "ωB97M-V": 15.92, "PBE0-D3(BJ)": 15.89, "r²SCAN-D4": 16.11, "B2GP-PLYP-D3(BJ)": 16.22, "CCSD(T)": 16.21}], "agreement": {"margin": 0.05, "all methods": {"on_each_member's_sign": {"agree": 4, "disagree": 0}, "on_each_pair's_order": {"agree": 6, "disagree": 0}}, "PBE0-D3(BJ) against ωB97M-V": {"on_each_member's_sign": {"agree": 4, "disagree": 0}, "on_each_pair's_order": {"agree": 6, "disagree": 0}, "mean_difference": 0.0925, "mean_absolute_difference_as_percent_of_the_mean_size": 0.7, "mean_absolute_difference_in_changes_between_members_as_percent_of_their_mean_size": 12.7}, "r²SCAN-D4 against ωB97M-V": {"on_each_member's_sign": {"agree": 4, "disagree": 0}, "on_each_pair's_order": {"agree": 6, "disagree": 0}, "mean_difference": 0.452, "mean_absolute_difference_as_percent_of_the_mean_size": 3.0, "mean_absolute_difference_in_changes_between_members_as_percent_of_their_mean_size": 24.3}, "B2GP-PLYP-D3(BJ) against ωB97M-V": {"on_each_member's_sign": {"agree": 4, "disagree": 0}, "on_each_pair's_order": {"agree": 6, "disagree": 0}, "mean_difference": 0.407, "mean_absolute_difference_as_percent_of_the_mean_size": 2.7, "mean_absolute_difference_in_changes_between_members_as_percent_of_their_mean_size": 9.6}, "CCSD(T) against ωB97M-V": {"on_each_member's_sign": {"agree": 4, "disagree": 0}, "on_each_pair's_order": {"agree": 6, "disagree": 0}, "mean_difference": 0.43, "mean_absolute_difference_as_percent_of_the_mean_size": 2.9, "mean_absolute_difference_in_changes_between_members_as_percent_of_their_mean_size": 12.5}}}, {"quantity": "the threshold at 0 K of dissociative attachment, with the electron on what remains, in eV", "methods_and_checks": ["A threshold is the least energy that an electron has to bring for the parts at rest, with no barrier or resonance calculated, and a negative one means that the step gives out energy. Single points in PySCF, in a triple-zeta basis with diffuse functions (quadruple zeta for CCSD(T)), on ωB97X-D3(BJ) structures, with a shared spin–orbit shift and, unless the value is vertical, zero-point energy. A member may never have been made. Each ion has the lowest form that any start reached. Other isomers weren't searched for, and may lie lower. Thresholds of attachment aren't checked against measurements."], "members": [{"member": "e⁻ + NbO → Nb⁻ + O", "note": "One determinant may give only part of the spin–orbit lowering of the free Nb⁻, so thresholds that produce it may be too high.", "ωB97M-V": 6.67, "PBE0-D3(BJ)": 6.84, "r²SCAN-D4": 7.06, "B2GP-PLYP-D3(BJ)": 7.12, "CCSD(T)": 6.9}, {"member": "e⁻ + NbOF → NbF⁻ + O", "note": "The methods disagree on the spin of NbF⁻: the sextet is lower in r²SCAN-D4, by up to 0.13 eV. The relaxed NbF⁻ is taken as the quartet in every method.", "ωB97M-V": 6.43, "PBE0-D3(BJ)": 6.53, "r²SCAN-D4": 6.85, "B2GP-PLYP-D3(BJ)": 6.83, "CCSD(T)": 6.57}, {"member": "e⁻ + NbOF2 → NbF2⁻ + O", "ωB97M-V": 6.02, "PBE0-D3(BJ)": 6.21, "r²SCAN-D4": 6.66, "B2GP-PLYP-D3(BJ)": 6.38, "CCSD(T)": 6.22}, {"member": "e⁻ + NbOF3 → NbF3⁻ + O", "note": "The methods disagree on the spin of NbF3⁻: the quartet is lower in PBE0-D3(BJ) and r²SCAN-D4, by up to 0.12 eV. The relaxed NbF3⁻ is taken as the doublet in every method.", "ωB97M-V": 6.53, "PBE0-D3(BJ)": 6.64, "r²SCAN-D4": 7.01, "B2GP-PLYP-D3(BJ)": 6.87, "CCSD(T)": 6.75}], "agreement": {"margin": 0.05, "all methods": {"on_each_member's_sign": {"agree": 4, "disagree": 0}, "on_each_pair's_order": {"agree": 4, "disagree": 0, "too_close_to_tell": 2}}, "PBE0-D3(BJ) against ωB97M-V": {"on_each_member's_sign": {"agree": 4, "disagree": 0}, "on_each_pair's_order": {"agree": 6, "disagree": 0}, "mean_difference": 0.143, "mean_absolute_difference_as_percent_of_the_mean_size": 2.2, "mean_absolute_difference_in_changes_between_members_as_percent_of_their_mean_size": 16.1}, "r²SCAN-D4 against ωB97M-V": {"on_each_member's_sign": {"agree": 4, "disagree": 0}, "on_each_pair's_order": {"agree": 5, "disagree": 0, "too_close_to_tell": 1}, "mean_difference": 0.482, "mean_absolute_difference_as_percent_of_the_mean_size": 7.5, "mean_absolute_difference_in_changes_between_members_as_percent_of_their_mean_size": 39.5}, "B2GP-PLYP-D3(BJ) against ωB97M-V": {"on_each_member's_sign": {"agree": 4, "disagree": 0}, "on_each_pair's_order": {"agree": 5, "disagree": 0, "too_close_to_tell": 1}, "mean_difference": 0.388, "mean_absolute_difference_as_percent_of_the_mean_size": 6.0, "mean_absolute_difference_in_changes_between_members_as_percent_of_their_mean_size": 18.0}, "CCSD(T) against ωB97M-V": {"on_each_member's_sign": {"agree": 4, "disagree": 0}, "on_each_pair's_order": {"agree": 6, "disagree": 0}, "mean_difference": 0.198, "mean_absolute_difference_as_percent_of_the_mean_size": 3.1, "mean_absolute_difference_in_changes_between_members_as_percent_of_their_mean_size": 14.1}}}]}